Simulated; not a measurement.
{"formula": "RbLiOsBr6", "space_group": "P312", "property": "Mössbauer parameters", "of": {"nucleus": "189Os"}, "method": {"name": "r²SCAN+rVV10", "program": "dft", "known_error": "These runs use the DFT code's usual PAW data, as the ground state did."}, "notes": ["The parameters are for atoms at rest. Velocities are for the γ ray of 36.2 keV. The coupling is eQVzz, for the ground level's tabulated quadrupole moment Q of +860 mb (Stone, IAEA, INDC(NDS)-0833, 2021).", "The hyperfine field rests on the calculated magnetic order, leaves out its orbital and dipolar parts, which can be as large, and isn't given as a value. It has hardly been tested at this nucleus, and may be several times off.", "The isomer shift is against a source of ¹⁸⁹Ir, from the density at the nucleus by a straight line that is fitted to the measured shifts of 5 sites. So few sites, none of them in an alloy, make the known error itself unsure, and three of them are complex ions, which we calculated in salts of our own choice. We haven't compared this nucleus's calculated couplings with measured ones.", "Spin–orbit coupling is left out, which can move the gradients at and beside Os. In our tests it moved some heavy elements' by next to nothing, and Bi's in Bi₂Se₃ by over half.", "The gradients are those of the magnetic state, whose order, uneven filling of the orbitals or slight distortion can give a site a gradient or an asymmetry that the structure's symmetry forbids.", "The gradient at Os depends on how its open d shell is filled, which spin–orbit coupling, left out here, can change. In our tests on four salts of Fe with nearly degenerate d orbitals, the splittings were mostly 1.6 to 3 times too large.", "The remaining notes are on the crystal's structure and ground state.", "Without a U, the gap in r²SCAN+rVV10 of a compound with moments on an open d shell can be several times too narrow.", "With spin–orbit coupling a gap in r²SCAN+rVV10 is usually too narrow, so it needn't be nearer the real one than the gap without.", "The magnetic orders were compared without spin–orbit coupling, which is strong on Os, and can change which is lowest.", "r²SCAN+rVV10 can choose the wrong magnetic order, or give one to a crystal that really has none."], "caution": "The crystal's structure or ground state is in some doubt; see the notes after the results.", "structure": {"cell": {"a": 6.682, "c": 7.565}, "sites": [["Rb", "1a", 0, 0, 0], ["Li", "1d", "1/3", "2/3", 0.5], ["Os", "1f", "2/3", "1/3", 0.5], ["Br", "6l", 0.3751, 0.0198, 0.6918]], "relaxed_in": "r²SCAN+rVV10", "starting_structure": "a calculated one from the Alexandria database"}, "values": {"sites": {"Os": {"isomer_shift_mm_per_s": 1.06, "quadrupole_coupling_mm_per_s": -26.85, "Vzz_1e21_V_per_m2": -37.7, "asymmetry": 0, "Vzz_axis": "along c", "contact_hyperfine_field_T": null}}}, "ground_state": {"method": "r²SCAN+rVV10", "program": "dft", "energy_above_hull_meV_per_atom": 73, "magnetic_order": "antiferromagnetic", "kind_of_order_is_decided_in_this_method": false}, "notes_on_the_results": {"notes": ["At Os the calculation gives a contact hyperfine field of size 35.9 T.", "The remaining notes are on the crystal's structure and ground state.", "The magnetic order is undecided, since the lowest states are too close to rank with confidence.", "The gap depends on the order: in r²SCAN+rVV10 and on the same k-points, another state, with a net moment of 2.0 μB per formula unit, has a gap that is 0.06 eV narrower.", "By the formula's charges, its Os has four 5d electrons, and in an octahedron spin–orbit coupling usually leaves such an ion with no moment (J = 0). So the real crystal may well have no moments on Os, and no order of them. In our tests K₂OsBr₆ and Ba₂YIrO₆ kept their moments even with the coupling, though both are really non-magnetic (Warzanowski et al., doi:10.1103/PhysRevB.108.125120, 2023; and Hammerath et al., arXiv:1707.06027, 2017)."]}, "run_times": {"this_property": ["r²SCAN+rVV10 single point with electric field gradients (18 atoms, 75 k-points, spin-polarised): 2.8 min on 4 vCPUs (Intel Xeon)."]}}